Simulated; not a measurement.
{"formula": "Cs2AgSbCl6", "space_group": "Fm-3m", "property": "relaxed structure and ground state", "method": {"name": "r²SCANh", "program": "dft", "in_general": "The crystal is relaxed with density functional theory in a plane-wave PAW code, using r²SCANh, a hybrid of r²SCAN with a tenth of exact exchange, with spin. DFT starts from a learned potential's guess (PET-MAD or PET-OMat) where that lies near the starting structure, and from the starting structure too where the guess goes far. A few collinear magnetic orders are tried wherever a moment survives, and the relaxation keeps the starting symmetry unless such an order lowers it. All this is at 0 K, for perfectly ordered crystals, without zero-point energy, spin–orbit coupling, a Hubbard U or long-range dispersion forces. Here r²SCAN relaxes each crystal first and searches its magnetic orders. r²SCANh then relaxes it again on a coarser k-mesh, and its energy is corrected to the usual mesh by the change that r²SCAN shows between the two. That leaves an error of about 2 meV per atom in an insulator, and up to 20 in a metal. Where both functionals give a crystal no moments and a gap of over 0.15 eV, and r²SCAN shows that the coarser mesh displaces its structure, that is corrected in the same way."}, "values": {"volume_Å3_per_atom": 30.65, "density_g_per_cm3": 3.84, "formation_energy_eV_per_atom": -1.526, "band_gap_eV": 2.21, "least_direct_gap_eV": 3.28, "magnetic_order": "none"}, "structure": {"cell": {"a": 10.703}, "sites": [["Cs", "8c", 0.25, 0.25, 0.25], ["Ag", "4a", 0, 0, 0], ["Sb", "4b", 0.5, 0.5, 0.5], ["Cl", "24e", 0.2527, 0, 0]], "relaxed_in": "r²SCANh", "starting_structure": "a measured one from the Crystallography Open Database", "before_relaxation": {"space_group": "Fm-3m", "cell": {"a": 10.664}, "sites": [["Cs", "8c", 0.25, 0.25, 0.25], ["Ag", "4a", 0, 0, 0], ["Sb", "4b", 0.5, 0.5, 0.5], ["Cl", "24e", 0.2537, 0, 0]]}}, "measured": ["Measured at 213 K: a = 10.664 Å (Tran et al., Materials Horizons, 2017; COD 1546185). The relaxed volume is 1.1% larger. In the measured cell, the relaxed fractional coordinates put every atom within 0.02 Å of its measured place."], "notes_on_the_results": {"notes": ["Relaxed Cs₂AgSbCl₆: space group Fm-3m, 10 atoms in the primitive cell, 30.65 Å³ per atom, 3.84 g/cm³", "Neighbours: Cs has 12 Cl at 3.78 Å [CsCl₁₂ cuboctahedron]. Ag has 6 Cl at 2.70 Å [AgCl₆ octahedron]. Sb has 6 Cl at 2.65 Å [SbCl₆ octahedron]. Cl has 1 Sb at 2.65 Å, 1 Ag at 2.70 Å (Sb–Cl–Ag 180°) and 4 Cs at 3.78 Å.", "Formation energy: −1.526 eV per atom, from bcc Cs (space group Im-3m), fcc Ag (space group Fm-3m), rhombohedral Sb (space group R-3m) and Cl₂ molecules.", "Magnetism: no moments.", "r²SCAN had relaxed the crystal to 30.71 Å³ per atom.", "Band gap (r²SCANh): 2.21 eV, indirect, from X to L. The least direct gap is 3.28 eV, at a point near k = (0.78, 0.44, 0.22). On this structure r²SCAN's gap is 1.65 eV, and its least direct gap is 2.68 eV. Here k is in the reciprocal axes of the conventional cell."]}, "run_times": {"this_calculation": ["r²SCAN single point, 4 runs (10 atoms): from 6 s to 20 s (both of those: 5×5×5 k-mesh) on 4 vCPUs, summing to 51 s.", "r²SCAN relaxation (10 atoms, 3×3×3 k-mesh, 3 steps): 8 s on 4 vCPUs (Intel Xeon).", "r²SCANh relaxation (10 atoms, 16 k-points, 3 steps): 20 s on 16 vCPUs (AMD EPYC).", "r²SCAN single point with band energies, 2 runs (10 atoms, 3×3×3 k-mesh): 14 s (bands at 14 k-points) and 21 s (bands at 22 k-points) on 4 vCPUs (Intel Xeon).", "r²SCANh single point with band energies (10 atoms, 3×3×3 k-mesh, bands at 3 k-points): 36 s on 16 vCPUs (Intel Xeon).", "Together these used 21 vCPU-minutes."]}}